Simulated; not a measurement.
{"formula": "Ba3InRuIrO9", "space_group": "P6_3mc", "property": "Mössbauer parameters", "of": {"nucleus": "193Ir"}, "method": {"name": "r²SCAN", "program": "dft", "known_error": "These runs use the DFT code's usual PAW data, as the ground state did."}, "notes": ["The hyperfine field rests on the calculated magnetic order, leaves out its orbital and dipolar parts, which can be as large, and isn't given as a value. It has hardly been tested at this nucleus, and may be several times off.", "Spin–orbit coupling is left out, which can move the gradients at and beside In and Ir. In our tests it moved some heavy elements' by next to nothing, and Bi's in Bi₂Se₃ by over half.", "The gradients are those of the magnetic state, whose order, uneven filling of the orbitals or slight distortion can give a site a gradient or an asymmetry that the structure's symmetry forbids.", "The remaining notes are on the crystal's structure and ground state.", "The magnetic orders were compared without spin–orbit coupling, which is strong on Ru, and can change which is lowest.", "r²SCAN can choose the wrong magnetic order, or give one to a crystal that really has none."], "caution": "The crystal's structure or ground state is in some doubt; see the notes after the results.", "structure": {"cell": {"a": 5.83, "c": 14.35}, "sites": [["Ba", "2a", 0, 0, 0], ["Ba", "2b", "1/3", "2/3", 0.1581], ["Ba", "2b", "1/3", "2/3", 0.8347], ["In", "2a", 0, 0, 0.2486], ["Ru", "2b", "1/3", "2/3", 0.4106], ["Ir", "2b", "1/3", "2/3", 0.5851], ["O", "6c", 0.1737, 0.8263, 0.3353], ["O", "6c", 0.1735, 0.8265, 0.6658], ["O", "6c", 0.4892, 0.5108, 0.4965]], "relaxed_in": "r²SCAN", "starting_structure": "a calculated one from the Materials Project"}, "values": {"sites": {"Ir": {"isomer_shift_mm_per_s": -0.76, "quadrupole_splitting_mm_per_s": 5.97, "Vzz_1e21_V_per_m2": 38.7, "asymmetry": 0.07, "Vzz_axis": "along c", "contact_hyperfine_field_T": null}}}, "ground_state": {"method": "r²SCAN", "program": "dft", "energy_above_hull_meV_per_atom": 10, "magnetic_order": "antiferromagnetic"}, "notes_on_the_results": {"notes": ["The parameters are for atoms at rest. Velocities are for the γ ray of 73 keV. The splitting has the sign of eQVzz, for the ground level's tabulated quadrupole moment Q of +751 mb (Stone, IAEA, INDC(NDS)-0833, 2021).", "At Ir the calculation gives a contact hyperfine field of size 8.2 T.", "By Löwdin's projections in the DFT code, Ir's d orbitals hold 6.99 electrons, and dxy + dx²−y² − (dxz + dyz)/2 − dz² is +0.53, with z along the axis of Vzz. These counts move charge from anions to cations, so they compare only between sites with like neighbours, and to about 0.03 electron. A positive imbalance makes Vzz more positive, but uneven p orbitals, which aren't counted, often outweigh it.", "The isomer shift is against Ir metal, from the density at the nucleus by a straight line that is fitted to the measured shifts of 7 sites. So few sites make the known error itself unsure, and five of them are complex ions, which we calculated in salts of our own choice.", "The remaining notes are on the crystal's structure and ground state.", "The ground state's band edges weren't searched for again with spin–orbit coupling, so its gap with that may be too wide.", "Without a U, the gap in r²SCAN of a compound with moments on an open d shell can be several times too narrow."]}, "run_times": {"this_property": ["r²SCAN single point with electric field gradients (60 atoms, 72 k-points, spin-polarised): 2.1 min on 16 vCPUs (Intel Xeon).", "r²SCAN single point (60 atoms, 72 k-points, spin-polarised): 8.1 min on 16 vCPUs (AMD EPYC).", "Together these used 2.7 vCPU-hours."]}}